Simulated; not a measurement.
{"step": "Ir(CH2CHCH2)3* → Ir(CH2CHCH2)2(CH2CHCH)* + H*", "covered_by": "H*, 10 in the cell, or 5.5 a nm²", "face": "Ir(211)", "about": "Part of a network of reactions for the thermal atomic layer deposition of Ir on itself. The slab was cut from the crystal at rev-vdW-DF2's lattice (a = 3.859 Å), and is 8.5 Å thick, with its lowest 50% of atoms held. It has (111) terraces three atoms wide, between (100) steps. In rev-vdW-DF2's tests of this slab with Cl, CO and an adatom, a finer k-mesh than the energies' moved an energy of adsorption by up to 0.008 eV (0.4%), a wider cell (where the site was the same) by 0.009 eV (0.5%), and more held layers by 0.02 eV (1.2%), where the percentages are of those energies' mean size.", "method": "Plane-wave PAW DFT in our DFT code. rev-vdW-DF2 made the structures and vibrations, from starts that learned potentials proposed, and r²SCAN+rVV10, optB88-vdW and RPBE are single points on those structures. optB88-vdW is close kin to rev-vdW-DF2, so their agreement shows little. RPBE has no dispersion, so it binds large fragments too weakly, to the slab and to each other. A star marks what is adsorbed. Energies are electronic, with no zero-point energy unless they say so. PET-MAD ran with D3 dispersion. The slab is Ir120, with its lowest 60 atoms held, in a cell of 1.82 nm² by 25 Å, with a dipole correction. Its k-mesh is 2×2 shifted for structures and 2×2 shifted for energies, which are extrapolated from a Gaussian smearing of 0.2 eV. Each energy had a search for lower electronic states. rev-vdW-DF2's also tested for a magnet, and the other methods have spin only where it found one. In a bond or a structure the slab's atoms are marked (s) and the layer's (l), and z is from the slab's highest atom under the layer alone. Atoms count as bonded within 1.22 times the sum of their covalent radii plus 0.1 Å, and hollows of different stacking aren't told apart. Wavenumbers are with the slab held still, so by the reduced mass the stretch of a bond to one of its atoms is too low, by up to about half where that atom is much the lighter. The layer is held still too, so the stretch of a heavy atom's bond to one of its light atoms can be several times too low. The layer's copies are spectators, and whatever the equation names is added to them. Every structure has that same count, which stay whole on the slab but are arranged anew, and its energy is taken against the layer alone, as its own search arranged it, which needn't be the lowest way. What is added can squeeze the spectators into the rest of a small cell, which can cost more than on a wide face at this coverage. Only a metal atom that is added, bare or in a complex, may bond to spectators, and not if one of its ligands is their like. Any other bond to one counts as another species, and so as another step. Whether such a layer would form, or last at a process's temperature, isn't tested here. Each reactant and product is at its lowest found, in a cell of its own with the whole layer. But Ir(CH2CHCH2)3* was sought by landing the free molecule, so a lower form may lie behind a barrier. A path may pass through such a form, and the values still count from the given one.", "the_layer_alone_in_rev-vdW-DF2": {"copies_by_their_bonds": {"H to 2 Ir": 10}}, "search": "The learned potential PET-MAD began 18 scans and 40 guesses with the bonds half made, tried tops in 64 further arrangements of the spectators, and refined the lowest. DFT tried 3 of its lowest paths, and a lower one may exist. Moves between sites, of the spectators too, are taken to be faster than the step.", "known_errors": ["Against 15 barriers of small molecules on Ru, Rh, Ir and NiAl, derived from measurements (three are those of functionals that match molecular beams, one of them RPBE), the mean absolute error was 0.41 eV (46% of the mean size) in rev-vdW-DF2, 0.50 (55%) in r²SCAN+rVV10, 0.35 (39%) in optB88-vdW and 0.16 (18%) in RPBE. On average rev-vdW-DF2 put the 7 from the gas 0.56 eV (77%) too low, the 5 splittings on the surface 0.29 eV (31%) too low and the 3 recombinations 0.28 eV (22%) too high. In rev-vdW-DF2, 29 differences between them of over 0.2 eV (0.87 on average) were 58% off, and 86% had the right sign. So rev-vdW-DF2 missed our pass mark (0.2 eV and 25%, with differences under 50% off and 85% right in sign). RPBE met it. Trends between faces are barely tested. No measured case had a halogen, a precursor or a large ligand, or was on Mo or a silicide.", "In all 26 whole reactions that were checked against tabulated enthalpies (of metal halides, carbonyls and RuO₄), all four methods put the way from the gaseous precursor to the film too far uphill, by a mean 1.6 to 1.9 eV a molecule (47% to 57% of the mean size). Their spread doesn't show this error, and how it's shared among the steps is unknown.", "That check is of clean faces. Among spectators only two values were checked, water's binding among O on Ru and CO's barrier to burning among O on Rh (with 0.44 of a layer, against the measured 0.5), and the mean absolute error was 0.18 eV (20% of the mean size) in rev-vdW-DF2, 0.33 (37%) in r²SCAN+rVV10, 0.18 (21%) in optB88-vdW and 0.27 (30%) in RPBE. These are too few for a pass.", "A lower arrangement may exist. A fragment that is no step's reactant has seldom had such a start.", "Of 161 random states and tops on covered faces, a search twice as long from another seed found one lower by over 0.1 eV for 29 (18%), by 1.12 eV at most, and only a higher one for 25. It found one for 1 of the 2 that had none.", "In 14 random cases with no spin in the narrower cells, VASP's r²SCAN+rVV10 gave the saddles' heights over their two ends within 0.008 eV of this program's on average (1.0% of their mean size), and 0.04 eV at worst."], "outcome": "The top is a saddle that was converged on DFT's forces, with a negative curvature along its mode. DFT relaxations from its two sides gave the structures before and after it. Those could stop at 0.05 eV/Å, so either may be a shelf and no true minimum.", "top_above_the_reactants_eV": {"covered": {"rev-vdW-DF2": 0.6, "r²SCAN+rVV10": 0.71, "optB88-vdW": 0.6, "RPBE": 0.53, "range": "0.18 eV, 30% of their mean size (0.11 eV without RPBE)"}, "clean": {"rev-vdW-DF2": 0.16, "r²SCAN+rVV10": 0.17, "optB88-vdW": 0.18, "RPBE": 0.16}}, "top_above_the_free_molecule_eV": {"covered": {"rev-vdW-DF2": -3.02, "r²SCAN+rVV10": -3.74, "optB88-vdW": -2.75, "RPBE": -0.14, "range": "3.60 eV, 149% of their mean size (0.99 eV without RPBE)", "signs": "agree"}, "clean": {"rev-vdW-DF2": -5.35, "r²SCAN+rVV10": -6.15, "optB88-vdW": -5.14, "RPBE": -2.7}}, "rise_of_the_top_from_the_clean_face_eV": {"rev-vdW-DF2": 2.34, "r²SCAN+rVV10": 2.41, "optB88-vdW": 2.39, "RPBE": 2.56, "range": "0.22 eV, 9% of their mean size (0.07 eV without RPBE)", "signs": "agree"}, "rates": {"about": "By transition-state theory, at kT/h over the highest in free energy of the top and the two sides, with no tunnelling, diffusion or count of equivalent paths. Where two fragments meet, a constant is per site, and is to be multiplied by both coverages. The adsorbate's atoms vibrate harmonically on a rigid slab, with imaginary modes and those under 50 cm⁻¹ raised to that, which understates the entropy of what is loosely bound. They leave out the layer's own vibrations and the entropy of its arrangements. The products apart have no energy here, so no rise to them is counted.", "°C": [200, 300, 400], "forward": {"rev-vdW-DF2_zero_point_change_to_the_top_eV": -0.11, "rev-vdW-DF2_prefactor_over_the_top_at_300_°C_per_s": "1.1e+13", "log10_rate_constant_per_s": {"rev-vdW-DF2": [7.8, 8.7, 9.4], "r²SCAN+rVV10": [6.6, 7.8, 8.6], "optB88-vdW": [7.7, 8.7, 9.4], "RPBE": [8.5, 9.4, 10.0], "range": [1.9, 1.6, 1.4], "range_without_RPBE": [1.2, 0.9, 0.8]}}, "from_the_gas": {"about": "Of an ideal gas that is trapped at every collision, and then either leaves or takes this step, on 15 sites a nm². It assumes a free way to where the path begins, which may be a ready hole in the layer, so the real chance may be orders of magnitude lower.", "collisions_per_site_and_s_at_10_Pa": [4500.0, 4100.0, 3800.0], "log10_chance_per_collision_if_the_way_in_is_free": {"rev-vdW-DF2": [0.0, 0.0, 0.0], "r²SCAN+rVV10": [0.0, 0.0, 0.0], "optB88-vdW": [0.0, 0.0, 0.0], "RPBE": [-3.7, -4.1, -4.4], "range": [3.7, 4.1, 4.4], "range_without_RPBE": [0.0, 0.0, 0.0]}}}, "in_rev-vdW-DF2": {"apart": {"Ir(CH2CHCH2)3*": "Ir to 5 Ir; C to 1 Ir (×4); C to 2 Ir; H to 1 Ir", "H*": "H to 2 Ir"}, "along_the_path": {"before": {"eV_against_the_top_on_the_structures_mesh": -0.32, "parting_C10–H11_Å": 1.14, "bonded": "Ir to 5 Ir; C to 1 Ir (×5)"}, "top": {"eV_against_the_top_on_the_structures_mesh": 0.0, "parting_C10–H11_Å": 1.54, "bonded": "Ir to 5 Ir; C to 1 Ir (×4); C to 2 Ir; H to 1 Ir"}, "after": {"eV_against_the_top_on_the_structures_mesh": -0.49, "parting_C10–H11_Å": 2.38, "bonded": "Ir to 5 Ir; C to 1 Ir (×4); C to 2 Ir; H to 1 Ir"}}, "at_the_top": {"bonds_to_the_slab_Å": {"Ir1–Ir(s)": [2.74, 2.75, 2.75, 2.84, 2.86], "C2–Ir(s)": [2.17], "C5–Ir(s)": [2.23], "C10–Ir(s)": [2.04, 2.26], "H11–Ir(s)": [1.65], "C18–Ir(s)": [2.14], "C21–Ir(s)": [2.12]}, "own_bonds_Å": {"C2–C5": 1.43, "Ir1–C7": 2.21, "C5–C7": 1.51, "Ir1–C13": 2.26, "C10–C13": 1.48, "Ir1–C15": 2.2, "C13–C15": 1.42, "C18–C21": 1.48, "Ir1–C23": 2.23, "C21–C23": 1.48}, "bader_charge_e": -0.21, "bader_charges_e": {"Ir1": 0.32, "C2": -0.11, "C5": -0.07, "C7": -0.1, "C10": -0.21, "C13": -0.06, "C15": -0.08, "C18": -0.12, "C21": -0.09, "C23": -0.09}, "work_function_eV": {"the_layer_alone": 5.71, "with_it": 4.66}, "wavenumbers_cm-1": "806i 68 93 98 105 116 145 173 186 218 237 262 276 302 358 361 371 397 405 447 471 475 547 558 564 603 636 685 739 767 797 843 860 902 918 924 924 933 942 970 1004 1010 1044 1060 1101 1110 1132 1152 1173 1177 1188 1221 1307 1323 1362 1368 1384 1403 1425 1455 1945 2841 2927 2929 2938 2949 2955 2959 2971 2988 3000 3019 3033 3082 3102", "to_the_nearest_spectators_Å": ["H11–H(l) 1.99", "C18–H(l) 2.48", "C2–H(l) 2.83"], "structure_Å": "Ir1 0.00 0.00 0.97; C2 3.59 2.64 2.20; H3 3.08 3.59 2.41; H4 4.54 2.51 2.72; C5 2.78 1.49 1.91; H6 3.22 0.53 2.19; C7 1.27 1.51 1.96; H8 0.88 2.49 1.60; H9 1.02 1.43 3.03; C10 -1.13 -2.67 1.58; H11 -1.40 -4.18 1.76; H12 -1.77 -2.56 2.47; C13 0.23 -2.12 1.72; H14 0.99 -2.60 1.09; C15 0.71 -1.19 2.68; H16 0.14 -0.97 3.58; H17 1.80 -1.11 2.78; C18 -2.55 2.88 2.04; H19 -1.57 3.30 2.29; H20 -3.35 3.35 2.64; C21 -2.59 1.39 2.08; H22 -3.56 0.98 2.37; C23 -1.42 0.62 2.57; H24 -0.81 1.19 3.28; H25 -1.75 -0.32 3.02; Ir(s) -0.31 1.39 -1.37; Ir(s) 0.23 -1.29 -1.45; Ir(s) 2.10 0.42 -0.75; Ir(s) -2.51 0.92 0.01; Ir(s) -2.02 -1.77 -0.02; Ir(s) 3.85 2.22 0.09; Ir(s) -1.35 -4.38 0.12; Ir(s) -3.05 3.56 0.07; H(l) -0.38 -5.67 0.92; H(l) -2.73 5.11 0.97; H(l) 5.64 2.61 0.25"}}, "doubts": ["The barrier to getting through the layer from the gas has no estimate here, and may be what limits this step."], "run_times": ["a search for a fragment's layers with the learned potential PET-MAD (163 atoms): 3,599 s on 16 vCPUs (AMD EPYC).", "anneals by molecular dynamics, and relaxations with a learned potential, and not DFT (130 atoms): 64 s on one shared H100.", "relaxations with a learned potential, and not DFT (130 atoms): 1 s on one shared H100.", "rev-vdW-DF2 relaxation of a slab in our DFT code, 4 runs (130 atoms): 131 to 173 s each on 16 vCPUs (AMD EPYC).", "rev-vdW-DF2 single point on a slab in our DFT code, with a search for lower electronic states, 4 runs (130 to 155 atoms): 121 to 482 s each on 16 vCPUs (AMD EPYC).", "a search for a fragment's poses with the learned potential PET-MAD (145 atoms): 1,991 s on 16 vCPUs (Intel Xeon).", "a search for a step's saddles with the learned potential PET-MAD, 2 runs (145 to 155 atoms): 1,853 to 2,682 s each on 16 vCPUs (AMD EPYC).", "a search for a fragment's poses among spectators with the learned potential PET-MAD (155 atoms): 2,537 s on 16 vCPUs (Intel Xeon).", "rev-vdW-DF2 search for a saddle and its ends in our DFT code, with the learned potential PET-MAD choosing the steps (155 atoms): 2,436 s on 16 vCPUs (Intel Xeon).", "r²SCAN+rVV10 single point on a slab in our DFT code, with a search for lower electronic states, 2 runs (130 to 155 atoms): 549 to 669 s each on 16 vCPUs (Intel Xeon).", "optB88-vdW single point on a slab in our DFT code, with a search for lower electronic states, 2 runs (130 to 155 atoms): 171 to 230 s each on 16 vCPUs (Intel Xeon).", "RPBE single point on a slab in our DFT code, with a search for lower electronic states, 2 runs (130 to 155 atoms): 69 to 70 s each on 16 vCPUs (AMD EPYC).", "rev-vdW-DF2 force constants of an adsorbate by finite differences in our DFT code, 5 runs (155 atoms): 1,127 to 3,310 s each on 16 vCPUs (AMD EPYC, Intel Xeon)."]}